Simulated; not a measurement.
{"formula": "CsRuP2O7", "space_group": "C2", "property": "refractive index and optical absorption", "method": {"name": "r²SCAN by independent particles, moved to HSE06's gap, without excitons, local fields, phonons or spin–orbit coupling", "program": "our DFT code", "known_error": "We have no test on magnets, and in our tests on 54 other crystals with direct gaps over 1.2 eV, it missed the refractive index measured below the gap by 3% on average."}, "notes": ["The onsets share the error of HSE06's gap. In our one test on a magnet of a 4d or 5d metal HSE06's gap was about 2 eV wider than the measured one, and in 44 magnetic insulators of 3d metals it missed by 0.7 eV on average.", "Coordinates of k are in the reciprocal axes of the conventional cell.", "The remaining notes are on the crystal's structure and ground state.", "r²SCAN can choose the wrong magnetic order, or give one to a crystal that really has none."], "caution": "Some of these results are doubtful; see the notes after them.", "structure": {"cell": {"a": 7.244, "b": 8.394, "c": 6.282, "beta": 90.9}, "sites": [["Cs", "2a", 0, 0, 0], ["Ru", "2b", 0, 0.6549, 0.5], ["P", "4c", 0.1934, 0.3144, 0.5679], ["O", "2b", 0, 0.2326, 0.5], ["O", "4c", 0.1504, 0.4781, 0.6541], ["O", "4c", 0.1786, 0.8148, 0.6275], ["O", "4c", 0.2152, 0.7002, 0.2739]], "relaxed_in": "r²SCAN", "starting_structure": "a calculated one from the Open Quantum Materials Database"}, "values": {"refractive_index_at_long_wavelengths": 1.65, "electronic_permittivity": 2.72, "refractive_index_at_589_nm": 1.69, "refractive_index_at_589_nm_by_polarisation": {"along c": 1.58, "along b": 1.73, "along a": 1.75}, "birefringence_at_long_wavelengths": 0.127, "birefringence_at_589_nm": 0.168, "abbe_number": null, "onset_of_direct_absorption_at_1_per_μm_eV": 2.56, "onset_above_band_gap_eV": 0.02, "onset_of_direct_absorption_at_10_per_μm_eV": 5.93, "direct_absorption_at_589_nm_per_μm": 0, "efficiency_of_an_ideal_solar_cell_0.5_μm_thick_by_direct_absorption_percent": 7.1}, "ground_state": {"method": "r²SCAN", "program": "our DFT code", "energy_above_hull_meV_per_atom": 53, "magnetic_order": "ferromagnetic", "kind_of_order_is_decided_in_this_method": false}, "repeats": [{"of": "an absorption spectrum", "report": ["Where the record gives no value, any figure that this repeat has for it isn't a value either.", "Optical spectrum by independent particles, in VASP with r²SCAN, on the structure that r²SCAN relaxed in our DFT code, without excitons, local fields, phonons or spin–orbit coupling. It takes from our DFT code what the highest bands add to ε₁. VASP's own direct gap at our DFT code's k-point is 0.87 eV, against 0.86 in our DFT code. VASP's spectrum is moved to the first run's gaps in HSE06, which weren't repeated here.", "It gives: Kane energy of the transition across the least direct gap, 0.01 eV; photon energy at which absorption reaches 1 per μm, 2.57 eV; height of the onset of absorption above the band gap, 0.02 eV; absorption coefficient at 589 nm, 0.00 per μm; refractive index at 589 nm, 1.70; birefringence at 589 nm, 0.167; electronic permittivity by independent particles, 2.75; long-wave birefringence by independent particles, 0.126; limiting solar efficiency of a film 500 nm thick, 7.1%."]}], "notes_on_the_results": {"notes": ["Every transition is moved up by 1.68 eV, which makes the least direct gap 2.54 eV, as in HSE06. That is also its band gap.", "The transition across r²SCAN's least direct gap, at the zone-boundary point k = (0, 1, 0), is weak: its Kane energy 2|p|²/m is 0.01 eV, as a mean over polarisations. No transition at that point up to 3.0 eV higher has a mean Kane energy of 1 eV.", "Some polarisation reaches 1 per μm at 2.54 eV, and each has done so by 5.02 eV. But they don't all reach it at once until 5.93 eV.", "Up to 10 eV, the mean ε₂, smoothed by 0.1 eV, has 5 peaks, of which the lowest in energy and the most prominent are 0.60 at 2.8 eV, 0.62 at 6.0 eV, 2.3 at 7.3 eV and 1.5 at 9.6 eV.", "The mean index rises by 0.1285 from 656 to 486 nm, for an Abbe number of 5.4, which doesn't count, since the crystal absorbs at or near those wavelengths.", "Sunlight (AM1.5G) offers 5.7 mA/cm² above the band gap of 2.54 eV, of which a film 500 nm thick on a mirror, with no reflection at its front, absorbs 3.5. With only the radiative loss of a perfect absorber with that gap, a film's efficiency would be 7.1%. That is as uncertain as the absorption near the edge.", "The shift exceeds the gap that it corrects, so the strength of the absorption near the edge is uncertain. Where that absorption is strong, the index is uncertain too, even at long wavelengths. In a magnet one shift for all transitions is crude, and those within an ion's own shell, which colour many such crystals, are missing.", "The remaining notes are on the crystal's structure and ground state.", "The magnetic order is undecided, since the lowest states are too close to rank with confidence.", "Without a U, the gap in r²SCAN of a compound with moments on an open d shell can be several times too narrow.", "The ground state leaves out spin–orbit coupling, which is strong on Ru, and can change or remove the moments, and with them the order and any gap."]}, "run_times": {"this_property": ["Our DFT code, HSE06 single point with band energies (11 atoms, 45 k-points, bands at 6 k-points, spin-polarised): 30 s on 16 vCPUs (Intel Xeon).", "Our DFT code, r²SCAN single point with independent-particle optics (11 atoms, 200 k-points, 100-point k-mesh for the optics, 83 bands, k·p interpolation between the k-points, spin-polarised): 52 s on 16 vCPUs (Intel Xeon).", "Our DFT code, r²SCAN single point with independent-particle optics (11 atoms, 200 k-points, 1 k-point for the optics, 21 empty bands, spin-polarised): 39 s on 16 vCPUs (Intel Xeon).", "Together these used 32 vCPU-minutes."]}}